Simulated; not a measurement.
{"film": "amorphous In–Sn–Zn oxide (In:Sn:Zn = 3:1:2)", "defect": "a proton", "series": "Protons in whole cells of amorphous oxides, from film to film", "method": "Plane-wave PAW DFT in our DFT code, at the one k-point (¼, ¼, ¼) and at the film's own fixed lattice. r²SCAN found the structures, with the middle of a smooth cutoff at 330 eV in the searches and then at 540 eV. HSE06, DD-PBE0 and HISS are single points at those structures, at 510 eV. DD-PBE0 has 1/ε∞ = 0.251 of exact exchange, by the film's calculated ε∞, and HISS is a double range-separated hybrid. An even number of electrons was relaxed without spin, and then tested for a lower magnetic state in r²SCAN, but not in the hybrids. \"HSE06, relaxed\" has each structure converged again in HSE06. The search alone was at the k-point (½, ½, ½). A site is named by the metals about its O in the perfect film. The proton was relaxed from three starts on every O, and from more on the lower ones, with no anneal of the film. The hydride was relaxed in holes throughout the cell, and again about the lowest. A minimum or a hop wasn't kept if its atoms that move over 0.5 Å are 20 or more, and form a chain across the cell, and so join their own images. A glass can relax for good when it's disturbed. So at low or limiting minima the defect was undone and the film relaxed, and any gain of over 0.05 eV was added back there, and at each minimum that is nearer to that film than to the first. That test can miss a gain, so a low site may still owe some of its depth to one. It can also find a gain that a form hadn't taken, which puts that form too high. At −1, H was also searched throughout the cell as a hydroxyl beside two electrons that metals trap, mostly by drawing two metals together as the O between them made way, or by making room for a lone pair on any Sn, Sb or Ge. That search was at (¼, ¼, ¼), and passed over any form whose undoing left the glass itself lower. Each such form has its own correction for images. It had no hops, so how fast it arises is unknown. Hops between those minima were then tried in rounds, the likeliest to carry the flow first, by nudged elastic bands or from guessed saddles, and each saddle was converged and relaxed down both sides. It gets the lesser of their gains, and lies no lower than either. A converged elastic band also joins its own ends, at its top, and a low one that failed to was run longer, with twice the images. A band can step over a narrow saddle or a gain, or pass through a minimum or a hop that spans the cell, and so may join its ends too low. The search paired only minima whose O lie within 3.5 Å in the perfect film, and tried at most two hops between two O. But the film can shift two O together, so a last stage also allowed pairs whose O lie further apart, and any hop that was guessed to be low. It tried those that were likely to lower the way across, in up to six rounds. The long-range barrier is the top of the lowest way that was found from a site to its own periodic image, over the cell's lowest site, without the zero-point energy. The diffusivity D is that of one defect in equilibrium on the whole periodic network, as the mean of three axes. The search aims at the lowest way in any direction, so D is often that of one channel, which repeats from cell to cell. Rates are from harmonic transition-state theory with quantum modes and no thermal expansion, times Skodje and Truhlar's tunnelling factor for a parabolic barrier. A prefactor is one saddle's rate divided by exp(−barrier/kT), so it includes the zero-point energy, which the barrier leaves out. Every method's rate has r²SCAN's prefactor, in which any other mode within 15 cm⁻¹ of zero counts as 15. The modes are the whole cell's, at the search's settings. A site's share of the time includes its vibrations' free energy, and a rate from the lowest site counts only for that site's share. Only the sites and saddles that matter most were converged at 540 eV, and have their own hybrids and modes. The rest keep the search's energies, moved as those moved on average, though a hybrid can reorder them by a few tenths of an eV. A step's free energy is never taken as lower than that of either end. Where unconverged minima more than halved D in that way, the weightiest were converged too. A missed hop would make D too low, and a missed deeper site too high. A real film also has rarer and deeper sites than one cell, and other defects that trap, so fewer defects should move more slowly there. A formation energy has the Fermi level at the same method's conduction edge, with the atoms at rest, counts O from ½O₂ and H from ½H₂, and has Kumagai and Oba's correction for a charge's images, as the mean over the cell's converged structures at that charge. The level is the Fermi level at which the lowest forms that were found at the two charges tie, wherever they lie in the cell. It's counted from that edge, so one in the gap is negative. D at the edge is for the Fermi level at the conduction edge, if the proton freely becomes the cell's lowest hydride or, where that was searched, its lowest hydroxyl beside two trapped electrons, which are assumed not to move. It counts H's own three modes in each. A hydride can in fact hop, which may raise it by several decades where the (+1/−1) level is in the gap, while a lower form at −1 would lower it. A metal counts as bonded to O and to H within 2.65 and 2.45 Å for In, 2.6 and 2.35 Å for Sn and 2.5 and 2.25 Å for Zn. A bond to O is broken or made if it passes that by 0.15 Å on both sides.", "film's_making": "The film is modelled by 6 cubic and periodic cells of 145 atoms, with no surface and no hydrogen of their own. They're fully oxidised (In at +3, Sn at +4, Zn at +2), so no cation dopes them, and they have no carriers. A learned potential cooled each from a melt, at 30 K/ps from 1,900 to 700 K, at no pressure. Its cations began mixed at random, and cells so small can't show whether they would separate. r²SCAN relaxed the cells to zero pressure, though a cube keeps a shear stress, mostly of 1 to 2 GPa, and aged them: it put a vacancy (neutral, and +2) or a proton at each O, or a hydride beside each metal atom, relaxed, undid that and relaxed again, and kept forms that were over 0.04 eV lower with no O–O or metal–metal bond. A wider search can still find lower ones. A sputtered or ALD film isn't made so, and its structure may differ.", "known_errors": "The following tests are of the same methods in amorphous In–Ga–Zn oxides, and not in this film. In six cells of different compositions, r²SCAN's search went on with more starts at every O and about 70% more hops, but within its limits on which minima it pairs. That moved the barrier by at most 0.04 eV (3%), and D at 300 °C by at most 0.4 of a decade. An anneal by a learned potential, of 32 ps at up to 900 K, then led to a deeper site in two, by 0.12 and 0.18 eV (9 and 15% of the barrier, and about a decade in D), or in all six, by up to 0.5, if changes that span the cell count. In 14 cells the lowest site and the two weightiest saddles were converged again in a cell eight times as large, in r²SCAN at the lower cutoff and with no new search. The heights of 27 saddles moved by 0.12 eV (root mean square; 9% of the mean barrier), and by up to 0.3, while 1 didn't converge. None of those cells was of lowered density. Some of a site's depth in a hybrid may be a gain of the film's that r²SCAN lacks. The remaining tests were of single hops in such films. At the full cutoff and with opposite finite differences, 12 hops' r²SCAN prefactors moved by 0.08 of a decade (root mean square; 20%), but the harmonic approximation itself wasn't tested. At the same structures, 31 r²SCAN barriers differed in VASP by 0.05 eV (root mean square; 6%). Against the RPA at the same structures, 36 barriers of defects with H were on average 12% lower in r²SCAN, and 7 to 8% in HSE06 and DD-PBE0, while HISS's scattered by 12%. For 24 of bare vacancies, the root mean square difference was 5% in HSE06 and DD-PBE0, 10% in r²SCAN and 14% in HISS.", "lab_check": "Nothing that this method gives for defects in this film has been checked against measurements. Against six measured amorphous oxides with Sn or Mg, HSE06's gaps were on average 31% too narrow, and HISS's and DD-PBE0's 12 and 15% off (root mean squares). What follows is of the same method in oxides of In, Ga and Zn alone. For H⁺ in crystalline In₂O₃, HSE06's diffusivity at 450 °C was 6 times the measured one, within our bar of 30 times, but its activation energy was 44% (0.21 eV) too high, which misses our bar of 25%. In amorphous InGaZnO₄, HSE06's diffusivity (a geometric mean of eight cells) was off from four measured ones by a factor of 12 (from the logarithms' root mean square), within the bar of 30, being about 12 times too low at 100 °C and 19 times too high at 400. Its activation energy was 54% (0.44 eV) over the slope through those four, which misses the bar of 25%, and the other methods' were 46 to 68% over. The search was widened after the first comparison, in which HSE06 had a factor of 14 and 61%. The four are from one study, by way of a later paper's figure, of films rich in H whose ratio we took to be 1:1:1, and don't lie on one line: deuterium's slope up to 200 °C is 0.89 eV, and H's from 300 °C is 1.29. In crystalline ZnO, where we set no bar as measured slopes disagree, HSE06's diffusivity at 300 °C was about 85 times two measured ones, which traps may lower. Models of films' anneals and transistors' drift that were built on like calculations have missed their tests against measurements.", "cell": {"name": "cell 3", "atoms": "In30 Sn10 Zn20 O85", "side_Å": 12.28, "film's_density_g/cm³": 6.55, "defects_per_cm³": "5e+20"}, "search": "387 relaxations and 376 tried hops (16 of them in the last stage) gave 289 minima and 291 saddles that were kept. Of those, 7 sites and 18 tops were converged at 540 eV and kept, which in r²SCAN at 300 °C have 99% of the defect's time and 34% of the resistance. The main ones are given.", "lowest_sites": [{"site": "O 143 (In2Zn)", "hydrogen": [{"nearest_O_Å": 0.989, "next_O_Å": 1.9, "between_those_O_Å": 2.83, "nearest_O's_metals": "In at 2.15 Å (5 O), In at 2.19 Å (6 O), Zn at 2.36 Å (5 O)", "Bader_charge_e": 0.63}], "film's_change": {"furthest_move": "O by 0.31 Å"}, "over_the_lowest_eV": {"r²SCAN": 0.0, "HSE06": 0.0, "DD-PBE0": 0.0, "HISS": 0.02, "HSE06, relaxed": 0.0}, "share_of_the_defect's_time_in_r²SCAN": {"100 °C": "61%", "400 °C": "42%"}}, {"site": "O 83 (In2Sn)", "hydrogen": [{"nearest_O_Å": 0.98, "next_O_Å": 2.15, "between_those_O_Å": 2.94, "nearest_O's_metals": "In at 2.14 Å (6 O), Sn at 2.22 Å (6 O), In at 2.32 Å (6 O)", "Bader_charge_e": 0.63}], "film's_change": {"furthest_move": "O by 0.18 Å"}, "over_the_lowest_eV": {"r²SCAN": 0.03, "HSE06": 0.05, "DD-PBE0": 0.05, "HISS": 0.09, "HSE06, relaxed": 0.04}, "share_of_the_defect's_time_in_r²SCAN": {"100 °C": "33%", "400 °C": "39%"}}, {"site": "O 81 (In2Sn)", "hydrogen": [{"nearest_O_Å": 0.993, "next_O_Å": 1.68, "between_those_O_Å": 2.67, "nearest_O's_metals": "In at 2.13 Å (6 O), Sn at 2.17 Å (6 O), Zn at 2.43 Å (5 O)", "Bader_charge_e": 0.61}], "film's_change": {"furthest_move": "O by 0.47 Å", "bonds_broken": "1 In–O"}, "over_the_lowest_eV": {"r²SCAN": 0.13, "HSE06": 0.06, "DD-PBE0": 0.06, "HISS": 0.0, "HSE06, relaxed": 0.05}, "share_of_the_defect's_time_in_r²SCAN": {"100 °C": "0%", "400 °C": "1%"}}], "lowest_way_across_in_r²SCAN": {"steps": 15, "sites": "O 91 (In2Sn), O 87 (In3), O 68 (In2Zn2), O 60 (In2Zn2), O 117 (In2Zn2), O 130 (SnZn2), O 112 (InSnZn2), O 91 (In2Sn)"}, "limiting_steps": [{"step": "the proton turns on its O", "top": "a saddle", "sites": ["SnZn2"], "H_moves_Å": 2.79, "film's_change": {"furthest_move": "O by 0.86 Å", "move_over_0.5_Å": "1 O", "bonds_broken": "1 Zn–O"}, "hydrogen": [{"nearest_O_Å": 0.966, "next_O_Å": 2.15, "between_those_O_Å": 2.99, "nearest_O's_metals": "Sn at 2.09 Å (6 O), Zn at 2.24 Å (5 O), In at 2.62 Å (6 O)", "Bader_charge_e": 0.57}], "atoms_within_3.5_Å_of_the_moving_H_xyz": "H 0.00 0.00 0.00; O -0.75 0.32 0.52; O 2.14 -0.12 -0.15; Zn 1.27 -1.50 -1.17; O 0.17 -2.48 0.16; Sn -1.05 2.37 0.21; In -0.36 -1.74 2.10; Zn -0.12 0.64 -2.86; Zn -2.88 -0.33 0.67; O -1.24 2.03 -1.90; O 0.34 -1.27 -2.77; In 2.51 1.88 -0.27; O 0.90 3.04 0.24; O 1.72 -1.15 2.50; O 1.71 1.39 -2.44", "imaginary_wavenumber_cm⁻¹": 284, "over_the_lowest_site_eV": {"r²SCAN": 1.18, "HSE06": 1.22, "DD-PBE0": 1.22, "HISS": 1.32, "HSE06, relaxed": 1.21}, "prefactor_from_r²SCAN's_lowest_site_THz": {"100 °C": 85.0, "200 °C": 81.0, "300 °C": 80.0, "400 °C": 80.0}, "share_of_the_network's_resistance_in_r²SCAN": {"100 °C": "24%", "400 °C": "4%"}}, {"step": "the proton turns on its O", "top": "a saddle", "sites": ["InSnZn"], "H_moves_Å": 2.13, "film's_change": {"furthest_move": "Zn by 0.74 Å", "move_over_0.5_Å": "1 Zn", "bonds_broken": "1 Zn–O", "bonds_made": "1 Zn–O"}, "hydrogen": [{"nearest_O_Å": 0.963, "next_O_Å": 2.27, "between_those_O_Å": 3.16, "nearest_O's_metals": "Sn at 2.05 Å (5 O), In at 2.09 Å (6 O)", "Bader_charge_e": 0.58}], "atoms_within_3.5_Å_of_the_moving_H_xyz": "H 0.00 0.00 0.00; O -0.57 0.11 0.77; Zn 2.09 0.28 -0.33; O 1.07 -1.23 -1.58; O 2.05 -0.99 1.01; Zn -0.49 -0.60 -2.39; O 1.43 2.08 -0.60; In -2.19 -1.22 0.74; Sn -0.36 1.74 1.99; O -2.11 -1.31 -1.39; O -1.35 2.64 0.45; Zn 0.24 -3.02 -0.78; O -0.10 1.45 -2.79; Zn -1.25 2.53 -1.71; O 0.52 0.35 3.27; O -1.10 -3.09 0.67", "imaginary_wavenumber_cm⁻¹": 476, "over_the_lowest_site_eV": {"r²SCAN": 1.09, "HSE06": 1.08, "DD-PBE0": 1.08, "HISS": 1.06, "HSE06, relaxed": 1.08}, "prefactor_from_r²SCAN's_lowest_site_THz": {"100 °C": 10.0, "200 °C": 10.0, "300 °C": 11.0, "400 °C": 11.0}, "share_of_the_network's_resistance_in_r²SCAN": {"100 °C": "7%", "400 °C": "6%"}}, {"step": "the proton turns on its O", "top": "a saddle", "sites": ["In2Sn"], "H_moves_Å": 2.21, "film's_change": {"furthest_move": "O by 1.00 Å", "move_over_0.5_Å": "2 O", "bonds_broken": "1 Sn–O"}, "hydrogen": [{"nearest_O_Å": 0.973, "next_O_Å": 1.82, "between_those_O_Å": 2.68, "nearest_O's_metals": "In at 2.14 Å (5 O), In at 2.23 Å (5 O), Sn at 2.58 Å (6 O)", "Bader_charge_e": 0.57}], "atoms_within_3.5_Å_of_the_moving_H_xyz": "H 0.00 0.00 0.00; O -0.34 0.91 0.08; O 1.48 -1.02 -0.31; In 0.97 1.17 1.76; Sn -0.03 -2.27 -0.68; In -0.77 1.02 -2.11; O -1.04 -1.04 -2.00; O -1.51 -1.97 0.76; O -0.51 0.57 3.10; In 2.59 -0.21 -2.02; O 2.67 1.69 -1.04; O -2.27 2.15 -1.25; O 2.20 -0.53 2.50; Sn -2.17 2.52 0.91; In -1.68 -1.13 2.79; O -0.41 2.94 1.77", "imaginary_wavenumber_cm⁻¹": 419, "over_the_lowest_site_eV": {"r²SCAN": 1.2, "HSE06": 1.16, "DD-PBE0": 1.17, "HISS": 1.17, "HSE06, relaxed": 1.16}, "prefactor_from_r²SCAN's_lowest_site_THz": {"100 °C": 9.2, "200 °C": 9.4, "300 °C": 9.6, "400 °C": 9.8}, "share_of_the_network's_resistance_in_r²SCAN": {"100 °C": "3%", "400 °C": "5%"}, "sets_the_barrier_in": ["r²SCAN", "HSE06", "DD-PBE0", "HISS", "HSE06, relaxed"]}], "long-range_barrier_eV": {"r²SCAN": 1.2, "HSE06": 1.16, "DD-PBE0": 1.17, "HISS": 1.17, "HSE06, relaxed": 1.16}, "its_range_across_methods": {"eV": 0.04, "percent_of_their_mean": 3}, "that_barrier_plus_the_lowest_site's_formation_energy_eV": {"r²SCAN": -0.28, "HSE06": -0.18, "DD-PBE0": 0.13, "HISS": 0.14, "HSE06, relaxed": -0.13}, "level_(+1/−1)_between_the_lowest_forms,_with_H⁻_alone_at_−1,_from_the_conduction_edge_eV": {"r²SCAN": 1.4, "HSE06": 1.27, "DD-PBE0": 0.96, "HISS": 0.9, "HSE06, relaxed": 1.23}, "that_level_with_the_lower_of_H⁻_and_a_hydroxyl_beside_two_trapped_electrons_eV": {"r²SCAN": 1.03, "HSE06": 0.78, "DD-PBE0": 0.48, "HISS": 0.44, "HSE06, relaxed": 0.73}, "methods_agree_on_that_one's_sign": true, "note_on_it": "In r²SCAN it rests on a shallow trap, whose electrons the band may take in a larger cell.", "diffusivity": {"100 °C": {"log10_of_D_in_cm²/s": {"r²SCAN": -16.3, "HSE06": -16.4, "DD-PBE0": -16.5, "HISS": -17.0, "HSE06, relaxed": -16.4}, "range_in_decades": 0.7, "log10_of_D_at_the_edge": "the same", "proton's_over_deuteron's_in_r²SCAN": 1.8}, "200 °C": {"log10_of_D_in_cm²/s": {"r²SCAN": -13.2, "HSE06": -13.2, "DD-PBE0": -13.2, "HISS": -13.7, "HSE06, relaxed": -13.2}, "range_in_decades": 0.5, "log10_of_D_at_the_edge": "the same", "proton's_over_deuteron's_in_r²SCAN": 1.7}, "300 °C": {"log10_of_D_in_cm²/s": {"r²SCAN": -11.1, "HSE06": -11.1, "DD-PBE0": -11.2, "HISS": -11.5, "HSE06, relaxed": -11.1}, "range_in_decades": 0.4, "log10_of_D_at_the_edge": "the same", "proton's_over_deuteron's_in_r²SCAN": 1.6}, "400 °C": {"log10_of_D_in_cm²/s": {"r²SCAN": -9.7, "HSE06": -9.7, "DD-PBE0": -9.7, "HISS": -10.1, "HSE06, relaxed": -9.7}, "range_in_decades": 0.4, "log10_of_D_at_the_edge": "the same", "proton's_over_deuteron's_in_r²SCAN": 1.5}}, "Arrhenius_fit_of_D": {"activation_energy_eV": {"r²SCAN": 1.09, "HSE06": 1.11, "DD-PBE0": 1.12, "HISS": 1.15, "HSE06, relaxed": 1.12}, "log10_of_D0_in_cm²/s": {"r²SCAN": -1.5, "HSE06": -1.3, "DD-PBE0": -1.3, "HISS": -1.5, "HSE06, relaxed": -1.3}}, "notes": ["The defect was undone at 64 minima of charge +1, and the film gained under 0.05 eV at each."], "run_times": ["rough r²SCAN relaxations of a search, in our DFT code, 70 runs (145 atoms): 27 to 227 s each on 4 vCPUs (AMD EPYC, Intel Xeon).", "rough r²SCAN searches for saddles, from guesses or nudged elastic bands, with their descents, in our DFT code, 374 runs (146 atoms): 90 to 2,934 s each on 4 vCPUs (AMD EPYC, Intel Xeon).", "rough r²SCAN nudged elastic bands with twice the images, and their saddles and descents, in our DFT code, 2 runs (146 atoms): 807 to 819 s each on 8 vCPUs (AMD EPYC).", "r²SCAN relaxation and single point, in our DFT code, 7 runs (146 atoms): 142 to 545 s each on 8 vCPUs (AMD EPYC, Intel Xeon).", "single points in HSE06, DD-PBE0, HISS, with the search for lower states, in our DFT code, 25 runs (146 atoms): 35 to 60 s each on one H100.", "HSE06 relaxation and single point, in our DFT code, 7 runs (146 atoms): 20 to 27 s each on one H100.", "the whole cell's rough r²SCAN force constants, by finite differences, in our DFT code, 25 runs (146 atoms): 101 to 177 s each on one H100.", "r²SCAN saddle search and single point, in our DFT code, 18 runs (146 atoms): 167 to 652 s each on 8 vCPUs (AMD EPYC, Intel Xeon).", "HSE06 saddle search and single point, in our DFT code, 18 runs (146 atoms): 27 to 72 s each on one H100.", "the molecule H₂ in each method, in our DFT code (2 atoms): 128 s on 8 vCPUs (AMD EPYC)."]}